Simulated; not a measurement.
{"formula": "ScCoGa", "space_group": "P-62m", "property": "Bader charges", "method": {"name": "r²SCAN, with Bader's analysis of the density", "program": "our DFT code", "known_error": "In our tests on over 100 crystals, our DFT code's and VASP's mean charges of an element differed by 0.01 e in the median, and by about 0.3 e at most, in perchlorates, where our DFT code's match a calculation with all the electrons."}, "notes": ["Sites are numbered by element in the order of the structure's list, and are given only where an element's atoms differ by 0.05 e or more.", "A range is over the atoms of one site, which the magnetic order or its distortion makes unlike.", "A Bader charge is not an oxidation state: in a salt it's usually smaller, and in an alloy it also counts how the atoms share the space.", "Our own script averages the atoms' charges, and gives any maximum of the density on a bond between two like atoms of a non-metal or metalloid to those atoms.", "Electrons between the atoms, as in an electride, count as an atom's unless the density has a maximum there.", "The remaining notes are on the crystal's structure and ground state.", "r²SCAN puts the magnetic metals Cr, Fe and Co too low in energy beside many of their compounds, so one that has been made can seem unstable, most of all where that element is among its competing phases.", "r²SCAN can give a metal moments that are too large, or that the real one lacks, and can choose the wrong order."], "caution": "The crystal's structure or ground state is in some doubt; see the notes after the results.", "values": {"mean_charges_e": {"Sc": 1.5, "Co": -1.06, "Ga": -0.44}, "charges_of_unlike_sites_e": {"Co1": -0.8, "Co2": -1.19, "Ga": {"from": -0.48, "to": -0.37}}, "mean_basin_volumes_Å3": {"Sc": 10.8, "Co": 17.8, "Ga": 17.7}}, "structure": {"cell": {"a": 6.93, "c": 3.336}, "sites": [["Sc", "3f", 0.4001, 0, 0], ["Co", "1a", 0, 0, 0], ["Co", "2d", "1/3", "2/3", 0.5], ["Ga", "3g", 0.7355, 0, 0.5]], "relaxed_in": "r²SCAN", "starting_structure": "a calculated one from the Alexandria database"}, "ground_state": {"method": "r²SCAN", "program": "our DFT code", "energy_above_hull_meV_per_atom": 77, "magnetic_order": "antiferromagnetic"}, "notes_on_the_results": {"notes": ["The remaining notes are on the crystal's structure and ground state.", "Another structure of this formula, one built by analogy with a form of YCoGa, in space group Pnma, lies 41 meV per atom below the crystal.", "In its magnetic order, a distortion strains the crystal by up to 1.1% and shifts atoms by up to 0.08 Å, which is averaged out in the structure that is given."]}, "run_times": {"this_property": ["Our DFT code, r²SCAN single point with Bader charges (18 atoms, 480 k-points, spin-polarised): 2.1 min on 16 vCPUs (AMD EPYC)."]}}